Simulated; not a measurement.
{"formula": "LaAg2GeSi", "space_group": "I4mm", "property": "electric field gradients and quadrupole couplings", "method": {"name": "r²SCAN", "program": "dft", "known_error": "In our tests on 74 crystals, 83 quadrupole couplings of various elements lay typically 10% from the measured ones, and within 25% four times in five, though small ones can be far off."}, "notes": ["The gradients are for atoms at rest. Vzz is the tensor's principal value of largest size. A coupling is the size of eQVzz/h, for the isotope's tabulated quadrupole moment Q (Stone, IAEA, INDC(NDS)-0833, 2021)."], "caution": "Some of these results are doubtful; see the notes after them.", "structure": {"cell": {"a": 4.336, "c": 10.809}, "sites": [["La", "2a", 0, 0, 0], ["Ag", "4b", 0, 0.5, 0.2462], ["Ge", "2a", 0, 0, 0.3936], ["Si", "2a", 0, 0, 0.6151]], "relaxed_in": "r²SCAN", "starting_structure": "a calculated one from the Open Quantum Materials Database"}, "values": {"sites": {"La": {"Vzz_1e21_V_per_m2": 3.97, "asymmetry": 0.0, "Vzz_axis": "along c", "isotope": "139La", "quadrupole_coupling_size_MHz": 19.8, "highest_NQR_line_MHz": 4.23}, "Ag": {"Vzz_1e21_V_per_m2": -3.53, "asymmetry": 0.57}, "Ge": {"Vzz_1e21_V_per_m2": 4.44, "asymmetry": 0.0, "isotope": "73Ge", "quadrupole_coupling_size_MHz": 21.0, "highest_NQR_line_MHz": 3.51}, "Si": {"Vzz_1e21_V_per_m2": 1.91, "asymmetry": 0.0}}}, "ground_state": {"method": "r²SCAN", "program": "dft", "energy_above_hull_meV_per_atom": 0, "magnetic_order": "none"}, "notes_on_the_results": {"notes": ["At Ag, Ge and Si, a coarser mesh of k-points may change the gradient by up to a quarter, or by 0.04 × 10²¹ V/m² where it is small."]}, "run_times": {"this_property": ["r²SCAN single point with electric field gradients, 2 runs (5 atoms): 23 s (1,944 k-points) and 43 s (4,000 k-points) on 4 vCPUs (AMD EPYC)."]}}